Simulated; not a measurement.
{"material": "LaIr₅ on ZnTe(110)", "family": "metallic compounds on III–V and II–VI semiconductors", "design": {"semiconductor": "ZnTe", "face": "(110)", "contact": "LaIr5"}, "name": "LaIr₅ on ZnTe(110)", "semiconductor": "ZnTe", "semiconductor_face": "(110)", "contact": "LaIr5", "contact_structure": "relaxed from COD 1523280", "contact_space_group": "P6/mmm", "spin": "none, so any magnetic order is left out", "terminating_element": null, "segregated_element": null, "method": "Periodic cells of alternating semiconductor and contact, each with two interfaces and its own orientation of the contact, which takes the strain. The learned potential PET-MAD chose each cell's endings and arrangement. Our DFT code then relaxed all but the semiconductor's middle in r²SCAN (PAW, 480 eV). A barrier joins r²SCAN's Fermi level to the bulk's HSE06 band edges through the electrostatic potential in that middle, with spin–orbit coupling in the valence edge. It and the interface energy are means of the cell's two interfaces. The interface energy is against the bulk semiconductor and the strained contact, whose strain energy is the learned potential's, at the chemical potentials given, which are in the middle of any range that is left free, and against the pure element for any added atoms. That with no reservoir has each cell at the potentials that favour it least, of those that the two crystals allow. A relaxation has settled once its forces are under 0.12 eV/Å and the next step promises under 0.03 eV, or once they are under 0.35 eV/Å and two steps have gained under 0.03 eV.", "check_against_measurements": {"summary": "This method failed its comparison with measurements on such contacts. Against 47 published barriers of cleanly laid contacts on III–V crystals, nearly all pure metals and two on an antimony-covered face, it was 0.30 eV off (root mean square), and 0.19 eV too low on average. The difference between two contacts on one crystal was 0.22 eV off, which is worse than the 0.17 eV of predicting none, though the difference between two semiconductors under one metal did beat that. These compounds, the ordered alloys and interface energies are unchecked. So these values are this method's, and aren't known to be a real contact's.", "properties": {}}, "notes": ["every interface is clean and at 0 K; the search lets the outer 3 to 4 Å of each crystal mix, which for a reactive metal can take up most or all of the contact, as that may be only 11 Å thick", "the search is short and can miss the lowest arrangement, and the barriers have no image lowering or band bending", "the k-mesh is shifted to leave out the zone's centre, so states at a band's very edge aren't sampled; a negative barrier means that the Fermi level lies in the band, and its size is rough", "VASP supplied the band edges' small steps from the k-mesh to the true extrema, and the spin–orbit shift", "the comparison with measurements above has no II–VI crystal; in a separate one, electron barriers on ZnS, ZnTe and CdTe were nearly 0.4 eV too low"], "caution": "Some of these results are doubtful; see the notes after them.", "electron_barrier_eV": 0.88, "hole_barrier_eV": 1.08, "hse06_band_gap_eV": 1.96, "interface_energy_J_per_m2": -0.34, "interface_energy_with_no_reservoir_J_per_m2": 0.22, "values_are": "means over the cells", "cells_without_a_result": 0, "barrier_standard_error_eV": 0.22, "barrier_standard_error_is": "from the difference between a cell's two interfaces", "chemical_potentials_against_the_elements_eV": {"Zn": -0.57, "Te": -0.57, "La": -0.94, "Ir": -0.19}, "cells": [{"contact_face": "(20-21)", "contact_strains_percent": [5.4, -4.2], "area_angstrom2": 105.8, "formula": "Ir60La18Te52Zn49", "electron_barrier_eV": 0.88, "hole_barrier_eV": 1.08, "interface_energy_J_per_m2": -0.34, "rough_electron_barriers_at_the_semiconductors_upper_and_lower_faces_from_the_field_in_its_middle_eV": [0.66, 1.1], "k_mesh": [4, 4, 1], "largest_force_eV_per_angstrom": 0.108, "relaxation_settled": true, "thickest_mixed_layer_angstrom": 0.6, "contact_atoms": 78, "contact_atoms_over_3.6_angstrom_from_the_semiconductors": 51, "structure_from_the_learned_potential": {"lattice_angstrom": [[8.647, 6.115, 0.0], [-8.647, 6.115, 0.0], [-4.254, -2.617, 41.865]], "species": ["Ir", "Ir", "Ir", "Ir", "Ir", "Ir", "Ir", "Ir", "La", "La", "Ir", "Ir", "Ir", "Ir", "Ir", "Ir", "Ir", "Ir", "Ir", "Ir", "La", "La", "Zn", "Zn", "Zn", "Te", "La", "La", "Te", "Te", "Te", "Te", "Te", "Te", "Te", "Zn", "Zn", "Zn", "Zn", "Zn", "Zn", "Te", "Zn", "Zn", "Te", "Te", "Te", "Te", "Te", "Te", "Te", "Zn", "Zn", "Zn", "Zn", "Te", "Te", "Te", "Te", "Zn", "Zn", "Zn", "Zn", "Te", "Te", "Te", "Te", "Zn", "Zn", "Zn", "Zn", "Te", "Te", "Te", "Te", "Zn", "Zn", "Zn", "Zn", "Te", "Te", "Te", "Te", "Zn", "Zn", "Zn", "Zn", "Te", "Te", "Te", "Te", "Zn", "Zn", "Zn", "Zn", "Zn", "Zn", "Zn", "Te", "Zn", "Te", "Te", "Te", "Zn", "Te", "Zn", "Te", "Te", "Te", "Zn", "Zn", "Zn", "Zn", "Zn", "Te", "Te", "Zn", "Te", "Te", "Te", "Te", "Te", "La", "La", "Te", "Zn", "Zn", "La", "La", "Ir", "Ir", "Ir", "Ir", "Ir", "Ir", "Ir", "Ir", "Ir", "Ir", "La", "La", "Ir", "Ir", "Ir", "Ir", "Ir", "Ir", "Ir", "Ir", "Ir", "Ir", "La", "La", "Ir", "Ir", "Ir", "Ir", "Ir", "Ir", "Ir", "Ir", "Ir", "Ir", "La", "La", "Ir", "Ir", "Ir", "Ir", "Ir", "Ir", "Ir", "Ir", "Ir", "Ir", "La", "La", "Ir", "Ir"], "cartesian_positions_angstrom": [[-0.304, 4.735, -17.106], [-4.861, 7.632, -16.997], [-2.414, 6.25, -17.142], [-0.443, 11.02, -17.077], [3.704, 7.795, -16.988], [1.974, 3.385, -16.76], [-2.337, 8.565, -16.074], [1.909, 5.923, -16.417], [-6.116, 4.672, -16.314], [-1.596, 1.76, -16.082], [-0.388, 6.814, -15.421], [4.112, 3.591, -15.306], [6.34, 4.935, -15.282], [-1.98, 4.618, -15.125], [-0.154, 9.424, -15.005], [4.149, 6.164, -15.009], [2.023, 8.064, -14.95], [2.082, 1.591, -14.868], [4.608, 9.055, -14.778], [0.241, 11.976, -14.656], [-3.687, 6.852, -14.188], [1.468, 4.624, -13.869], [-0.108, 1.62, -13.139], [0.008, 7.782, -13.067], [3.772, 7.523, -12.999], [-2.162, 3.322, -12.846], [1.907, 10.536, -12.734], [6.503, 4.671, -12.613], [-6.297, 7.759, -12.061], [-2.136, 7.692, -11.593], [1.95, 7.356, -11.311], [-0.004, 4.602, -9.89], [-4.431, 4.664, -9.875], [-0.005, 10.808, -9.851], [4.402, 4.692, -9.844], [2.212, 3.19, -9.71], [-2.158, 9.238, -9.462], [-2.214, 3.395, -9.373], [2.144, 9.248, -9.408], [0.003, 6.01, -7.635], [-4.362, 6.084, -7.603], [-6.464, 7.679, -7.615], [4.331, 6.08, -7.589], [-8.614, 6.153, -7.575], [6.472, 7.625, -7.572], [-2.149, 7.567, -7.484], [2.143, 7.57, -7.443], [-4.324, 4.586, -5.405], [0.0, 10.701, -5.405], [0.0, 4.586, -5.405], [4.324, 4.586, -5.405], [-2.162, 9.172, -5.405], [2.162, 3.057, -5.405], [2.162, 9.172, -5.405], [-2.162, 3.057, -5.405], [-2.162, 7.643, -3.243], [2.162, 1.529, -3.243], [2.162, 7.643, -3.243], [-2.162, 1.529, -3.243], [-8.647, 6.115, -3.243], [4.324, 6.115, -3.243], [-4.324, 6.115, -3.243], [0.0, 6.115, -3.243], [0.0, 10.701, -1.081], [4.324, 4.586, -1.081], [-4.324, 4.586, -1.081], [0.0, 4.586, -1.081], [2.162, 3.057, -1.081], [-2.162, 3.057, -1.081], [-2.162, 9.172, -1.081], [2.162, 9.172, -1.081], [2.162, 1.529, 1.081], [-2.162, 1.529, 1.081], [-2.162, 7.643, 1.081], [2.162, 7.643, 1.081], [4.324, 6.115, 1.081], [0.0, 6.115, 1.081], [-8.647, 6.115, 1.081], [-4.324, 6.115, 1.081], [4.324, 4.586, 3.243], [0.0, 4.586, 3.243], [0.0, 10.701, 3.243], [-4.324, 4.586, 3.243], [-2.162, 3.057, 3.243], [2.162, 9.172, 3.243], [2.162, 3.057, 3.243], [-2.162, 9.172, 3.243], [-2.162, 1.529, 5.405], [2.162, 7.643, 5.405], [2.162, 1.529, 5.405], [-2.162, 7.643, 5.405], [0.0, 6.115, 5.405], [-4.324, 6.115, 5.405], [4.324, 6.115, 5.405], [0.0, 0.0, 5.405], [-2.165, 3.057, 7.515], [2.188, 9.18, 7.533], [-2.17, 9.195, 7.539], [-0.003, 4.574, 7.558], [2.163, 3.026, 7.578], [-4.305, 4.606, 7.584], [0.021, 10.69, 7.587], [4.299, 4.586, 7.606], [-0.047, 6.257, 9.574], [6.478, 7.464, 9.584], [-4.262, 6.186, 9.7], [2.18, 7.645, 9.699], [-6.491, 7.608, 9.792], [-2.17, 7.769, 9.771], [0.041, 12.12, 9.809], [4.253, 6.005, 9.847], [-2.01, 3.336, 11.11], [2.173, 3.281, 11.698], [2.084, 9.29, 11.712], [0.019, 4.771, 11.769], [-4.226, 4.515, 11.822], [-2.128, 9.259, 12.003], [0.043, 10.856, 12.123], [4.309, 4.661, 12.147], [-2.262, 7.593, 14.134], [2.059, 8.056, 14.101], [6.448, 6.985, 14.462], [-1.73, 4.153, 14.475], [-5.212, 6.072, 14.547], [1.485, 2.567, 14.533], [0.195, 6.431, 15.048], [4.505, 8.522, 15.215], [3.618, 5.473, 15.649], [-0.334, 9.767, 15.945], [-4.005, 4.555, 16.436], [0.646, 4.259, 16.436], [0.152, 1.53, 16.623], [-3.594, 7.232, 16.7], [2.557, 8.969, 16.736], [2.95, 2.734, 16.791], [6.786, 5.968, 16.913], [-1.485, 5.587, 17.009], [-3.234, 9.724, 17.176], [0.886, 6.831, 17.408], [-6.371, 6.031, 17.986], [-2.28, 2.698, 18.034], [-1.362, 7.989, 18.032], [2.482, 4.918, 18.248], [4.96, 5.674, 18.779], [0.976, 9.08, 18.868], [1.063, 2.803, 18.783], [-3.332, 5.804, 18.813], [3.055, 7.396, 18.802], [-1.398, 10.463, 18.915], [-5.004, 3.727, 18.966], [-0.374, 0.495, 18.962], [-4.352, 8.9, 19.794], [-0.182, 5.718, 19.857], [0.608, 10.862, 20.7], [5.018, 7.543, 20.674], [-5.375, 5.363, 20.897], [-0.996, 2.292, 20.724], [-1.103, 8.565, 20.669], [3.065, 5.609, 20.749], [1.428, 1.128, 20.889], [-3.015, 4.045, 20.867], [-3.0, 6.677, 21.184], [1.341, 3.661, 21.24], [6.814, 5.524, 21.913], [2.468, 8.577, 21.753], [-5.131, 7.461, 22.455], [-0.833, 4.294, 22.463], [-2.776, 8.793, 22.758], [1.5, 5.669, 22.966], [-7.014, 5.561, 23.034], [-2.557, 2.366, 22.939], [3.449, 3.912, 22.802], [-0.909, 6.872, 22.754], [-0.03, 9.353, 22.991], [4.232, 6.389, 23.024], [0.577, 2.12, 23.866], [-3.78, 5.26, 23.797], [5.453, 4.528, 24.595], [0.928, 7.479, 24.688]]}, "structure_relaxed_in_r2scan": {"lattice_angstrom": [[8.647, 6.115, 0.0], [-8.647, 6.115, 0.0], [-4.225, -2.593, 42.032]], "species": ["Ir", "Ir", "Ir", "Ir", "Ir", "Ir", "Ir", "Ir", "La", "La", "Ir", "Ir", "Ir", "Ir", "Ir", "Ir", "Ir", "Ir", "Ir", "Ir", "La", "La", "Zn", "Zn", "Zn", "Te", "La", "La", "Te", "Te", "Te", "Te", "Te", "Te", "Te", "Zn", "Zn", "Zn", "Zn", "Zn", "Zn", "Te", "Zn", "Zn", "Te", "Te", "Te", "Te", "Te", "Te", "Te", "Zn", "Zn", "Zn", "Zn", "Te", "Te", "Te", "Te", "Zn", "Zn", "Zn", "Zn", "Te", "Te", "Te", "Te", "Zn", "Zn", "Zn", "Zn", "Te", "Te", "Te", "Te", "Zn", "Zn", "Zn", "Zn", "Te", "Te", "Te", "Te", "Zn", "Zn", "Zn", "Zn", "Te", "Te", "Te", "Te", "Zn", "Zn", "Zn", "Zn", "Zn", "Zn", "Zn", "Te", "Zn", "Te", "Te", "Te", "Zn", "Te", "Zn", "Te", "Te", "Te", "Zn", "Zn", "Zn", "Zn", "Zn", "Te", "Te", "Zn", "Te", "Te", "Te", "Te", "Te", "La", "La", "Te", "Zn", "Zn", "La", "La", "Ir", "Ir", "Ir", "Ir", "Ir", "Ir", "Ir", "Ir", "Ir", "Ir", "La", "La", "Ir", "Ir", "Ir", "Ir", "Ir", "Ir", "Ir", "Ir", "Ir", "Ir", "La", "La", "Ir", "Ir", "Ir", "Ir", "Ir", "Ir", "Ir", "Ir", "Ir", "Ir", "La", "La", "Ir", "Ir", "Ir", "Ir", "Ir", "Ir", "Ir", "Ir", "Ir", "Ir", "La", "La", "Ir", "Ir"], "cartesian_positions_angstrom": [[-0.326, 4.774, -17.242], [-4.874, 7.618, -17.114], [-2.423, 6.237, -17.202], [-0.492, 10.938, -17.131], [3.686, 7.786, -17.104], [1.921, 3.314, -16.942], [-2.323, 8.59, -16.302], [1.894, 5.86, -16.539], [-6.126, 4.612, -16.408], [-1.583, 1.66, -16.171], [-0.36, 6.805, -15.467], [4.084, 3.575, -15.434], [6.302, 4.891, -15.341], [-1.947, 4.599, -15.204], [-0.197, 9.374, -15.031], [4.111, 6.166, -15.1], [2.0, 8.007, -15.082], [2.11, 1.552, -14.973], [4.654, 8.997, -14.905], [0.239, 11.954, -14.705], [-3.598, 6.913, -14.286], [1.485, 4.572, -13.994], [-0.049, 1.568, -13.148], [0.036, 7.752, -13.092], [3.676, 7.575, -13.117], [-2.158, 3.293, -12.954], [1.824, 10.635, -12.759], [6.507, 4.706, -12.679], [-6.236, 7.827, -12.141], [-2.13, 7.706, -11.612], [1.968, 7.369, -11.314], [-0.004, 4.597, -9.881], [-4.424, 4.666, -9.867], [-0.008, 10.811, -9.83], [4.408, 4.681, -9.828], [2.211, 3.186, -9.72], [-2.152, 9.221, -9.479], [-2.216, 3.405, -9.34], [2.15, 9.246, -9.43], [0.006, 6.012, -7.655], [-4.358, 6.082, -7.624], [-6.457, 7.68, -7.606], [4.318, 6.075, -7.607], [-8.607, 6.16, -7.587], [6.469, 7.621, -7.557], [-2.148, 7.571, -7.48], [2.141, 7.58, -7.443], [-4.324, 4.586, -5.405], [0.0, 10.701, -5.405], [0.0, 4.586, -5.405], [4.324, 4.586, -5.405], [-2.162, 9.172, -5.405], [2.162, 3.057, -5.405], [2.162, 9.172, -5.405], [-2.162, 3.057, -5.405], [-2.162, 7.643, -3.243], [2.162, 1.529, -3.243], [2.162, 7.643, -3.243], [-2.162, 1.529, -3.243], [-8.647, 6.115, -3.243], [4.324, 6.115, -3.243], [-4.324, 6.115, -3.243], [0.0, 6.115, -3.243], [0.0, 10.701, -1.081], [4.324, 4.586, -1.081], [-4.324, 4.586, -1.081], [0.0, 4.586, -1.081], [2.162, 3.057, -1.081], [-2.162, 3.057, -1.081], [-2.162, 9.172, -1.081], [2.162, 9.172, -1.081], [2.162, 1.529, 1.081], [-2.162, 1.529, 1.081], [-2.162, 7.643, 1.081], [2.162, 7.643, 1.081], [4.324, 6.115, 1.081], [0.0, 6.115, 1.081], [-8.647, 6.115, 1.081], [-4.324, 6.115, 1.081], [4.324, 4.586, 3.243], [0.0, 4.586, 3.243], [0.0, 10.701, 3.243], [-4.324, 4.586, 3.243], [-2.162, 3.057, 3.243], [2.162, 9.172, 3.243], [2.162, 3.057, 3.243], [-2.162, 9.172, 3.243], [-2.162, 1.529, 5.405], [2.162, 7.643, 5.405], [2.162, 1.529, 5.405], [-2.162, 7.643, 5.405], [0.0, 6.115, 5.405], [-4.324, 6.115, 5.405], [4.324, 6.115, 5.405], [0.0, 0.0, 5.405], [-2.179, 3.06, 7.52], [2.178, 9.178, 7.545], [-2.182, 9.194, 7.55], [-0.009, 4.572, 7.546], [2.165, 3.033, 7.578], [-4.317, 4.608, 7.575], [0.011, 10.69, 7.574], [4.295, 4.595, 7.6], [-0.061, 6.246, 9.58], [6.463, 7.476, 9.581], [-4.263, 6.161, 9.729], [2.159, 7.645, 9.699], [-6.496, 7.593, 9.761], [-2.182, 7.762, 9.766], [0.017, 12.118, 9.808], [4.238, 6.002, 9.872], [-2.028, 3.347, 11.113], [2.169, 3.301, 11.628], [2.048, 9.285, 11.734], [0.011, 4.765, 11.766], [-4.251, 4.493, 11.828], [-2.152, 9.248, 12.026], [0.008, 10.865, 12.097], [4.289, 4.659, 12.139], [-2.272, 7.572, 14.137], [1.981, 8.097, 14.142], [6.356, 6.984, 14.528], [-1.685, 4.094, 14.506], [-5.194, 6.073, 14.545], [1.47, 2.571, 14.6], [0.148, 6.465, 15.112], [4.418, 8.629, 15.152], [3.599, 5.543, 15.702], [-0.363, 9.8, 16.002], [-4.007, 4.587, 16.459], [0.681, 4.3, 16.487], [0.163, 1.588, 16.687], [-3.544, 7.276, 16.683], [2.532, 8.987, 16.787], [2.943, 2.785, 16.861], [6.795, 5.998, 16.952], [-1.48, 5.609, 17.048], [-3.214, 9.705, 17.259], [0.887, 6.861, 17.468], [-6.328, 6.115, 18.06], [-2.329, 2.7, 18.104], [-1.36, 8.004, 18.126], [2.484, 4.982, 18.298], [4.93, 5.658, 18.828], [0.979, 9.084, 18.935], [1.092, 2.819, 18.888], [-3.306, 5.824, 18.869], [3.076, 7.442, 18.93], [-1.383, 10.476, 18.941], [-4.99, 3.821, 18.952], [-0.308, 0.498, 19.013], [-4.331, 8.937, 19.891], [-0.129, 5.748, 19.96], [0.593, 10.797, 20.804], [5.062, 7.549, 20.704], [-5.357, 5.399, 20.956], [-0.973, 2.315, 20.769], [-1.105, 8.58, 20.749], [3.14, 5.607, 20.839], [1.416, 1.092, 20.928], [-2.994, 4.033, 20.885], [-3.009, 6.684, 21.246], [1.368, 3.629, 21.359], [6.765, 5.495, 21.922], [2.557, 8.593, 21.835], [-5.098, 7.449, 22.531], [-0.817, 4.326, 22.477], [-2.756, 8.733, 22.842], [1.532, 5.627, 23.069], [-6.973, 5.556, 23.072], [-2.564, 2.37, 22.969], [3.486, 3.91, 22.894], [-0.859, 6.902, 22.846], [0.048, 9.384, 23.05], [4.304, 6.373, 23.161], [0.534, 2.11, 23.92], [-3.743, 5.235, 23.832], [5.451, 4.435, 24.706], [0.942, 7.471, 24.759]]}}], "notes_on_the_results": {"notes": ["a negative interface energy may mean that the two crystals gain by reacting, or may come from where a free chemical potential was put in its range. The barrier is that of the arrangements found, and another search could give a different one", "the search could add or remove atoms at the chemical potentials given, as if from a reservoir, and the interface energy includes what that gained; had the two crystals been their only source, with pure elements left over, the same cells would give 0.22 J/m², or less if those elements reacted in turn", "the calculated gap is 0.2 to 0.4 eV narrower than the measured one"]}, "run_times": ["structure search with the learned potential PET-MAD, 2 runs (179 to 187 atoms): 816 to 1,047 s each on 16 vCPUs (AMD EPYC, Intel Xeon).", "r²SCAN relaxation in our DFT code (179 atoms): 456 s on 60 vCPUs (Intel Xeon).", "r²SCAN single point in our DFT code (179 atoms): 2,495 s on 60 vCPUs (Intel Xeon)."]}